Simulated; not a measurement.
{"formula": "SrCa2InO", "space_group": "P4/mmm", "property": "optical response and colour of a metal", "method": {"name": "r²SCAN+rVV10", "program": "dft", "known_error": "In our tests on 21 metals, its reflectance near 633 nm missed the measured one by 4 percentage points in the median, but by 19 to 28 in copper, TiN and AuAl₂, and in an earlier test by 38 in VN."}, "notes": ["The spectrum is that of independent particles, without local fields or spin–orbit coupling. The free electrons' damping isn't calculated, but taken as 0.1 eV. The transitions between bands are smeared by 0.1 eV, and their lifetimes, which would smooth peaks and dips, are left out.", "A reflectance is a flat surface's at normal incidence, and the colour is that of its mirror reflection in daylight. They and ε are means over polarisations. The film is free-standing and has that mean ε, and the sunlight is AM1.5G. The sphere is far smaller than the wavelength, and a value for a range is a mean over photon energy.", "These are the figures of the magnetic order that is given, and can change much with that order. The plasma energy and colour can be far off if the moments are false.", "The lowest plasmon is taken as the first energy at which ε₁ rises through zero with an ε₂ under 2, or under 5 if that zero is sharp. The strongest peak of energy loss can lie far higher. Over 8 eV ε₁ often grazes zero, so the plasmon can be many eV wide, and another zero could have counted. Its energy hasn't been tested against measurement."], "caution": "The crystal's structure or ground state is in some doubt; see the notes after the results.", "values": {"unscreened_plasma_energy_of_free_electrons_eV": 3.26, "least_unscreened_plasma_energy_over_polarisations_eV": 2.0, "polarisation_of_plasmon_and_onset": "across c", "lowest_plasmon_eV": 8.13, "interband_onset_eV": null, "reflectance_percent": {"450 nm": 36, "550 nm": 34, "633 nm": 28, "650 nm": 28}, "permittivity_at_633_nm": {"ε1": 7.3, "ε2": 7.2}, "interband_ε2": {"0.5 eV": 5.4, "0.75 eV": 2.7, "1 eV": 3.0, "1.25 eV": 3.9, "1.5 eV": 4.0, "2 eV": 7.4, "3 eV": 9.1, "5 eV": 3.9}, "colour_CIELAB": {"L*": 64, "a*": -4, "b*": -5, "C*": 6}, "sunlight_absorbed_by_an_opaque_piece_percent": 61, "daylight_through_a_10_nm_film_percent": 42, "width_of_hyperbolic_range_eV": 0.59, "absorption_of_a_small_sphere_in_water_um2_per_um3": {"400 to 700 nm": 16, "700 to 1350 nm": 15}, "mean_interband_ε2_from_800_to_2500_nm": 3.5}, "structure": {"cell": {"a": 4.834, "c": 5.219}, "sites": [["Sr", "1a", 0, 0, 0], ["Ca", "2e", 0, 0.5, 0.5], ["In", "1c", 0.5, 0.5, 0], ["O", "1b", 0, 0, 0.5]], "relaxed_in": "r²SCAN+rVV10", "starting_structure": "a calculated one from the Alexandria database"}, "ground_state": {"method": "r²SCAN+rVV10", "program": "dft", "energy_above_hull_meV_per_atom": 36, "magnetic_order": "antiferromagnetic", "kind_of_order_is_decided_in_this_method": false}, "notes_on_the_results": {"notes": ["The free electrons' plasma energy is 3.26 eV (3.7 across c and 2.0 along c). The plasmon is given for light polarised across c, where the crystal conducts best. That polarisation's ε₁ first rises through zero at 1.42 eV, but with an ε₂ of 2.8 that is too damped to count as a plasmon. With such a loss a zero counts only if its width is under a fifth of its energy, and this one's width is 0.36 eV. The lowest zero that is sharp, or has little loss, is the plasmon at 8.13 eV. By axis, the lowest plasmons are: none under 8 eV (a zero at 1.42 eV is too damped) across c and 0.59 eV along c.", "Up to 8 eV, the mean ε₂ of the transitions between bands has a local peak of 9.7 at 2.5 eV. For light polarised across c, the ε₂ of the transitions between bands is already over 1 at 0.3 eV, the lowest energy that is looked at, so no onset is given. A clear window, in which it stays under 1 just above the plasmon, is looked for only where the plasmon lies under 5 eV.", "At 633 nm, by axis, ε is 4.5 + 4.2i across c and 13 + 13i along c. Depending on the polarisation, it reflects 22% across c and 42% along c, a contrast of 20 points.", "Between 0.5 and 5 eV, a small sphere of it in water absorbs with its most prominent peak at 1.24 eV, where its cross-section for each volume is 30 μm² per μm³ and ε is −3.1 + 3.0i for the polarisation that absorbs most. By 5 eV that cross-section has risen further, to 78. The sphere's plasmon needs ε₁ near −3.5 and a small ε₂.", "From 0.65 eV to 1.24 eV the crystal is hyperbolic: ε₁ is negative for one polarisation and positive for another, and in both larger in size than ε₂. The loss matters least at 0.73 eV, where ε is −24 + 7.4i across c and 5.3 + 1.6i along c. Its lower end is set by the positive ε₁, and just beyond it ε is 2.1 + 2.2i along c. Its upper end is set by the negative ε₁, and just beyond it ε is −2.9 + 3.0i across c.", "The remaining notes are on the crystal's structure and ground state.", "The magnetic order is undecided, since the lowest states are too close to rank with confidence. Only some starts reach its moments, and DFT often gives such a metal moments that the real one lacks, so this one's may not be real."]}, "run_times": {"this_property": ["r²SCAN+rVV10 single point with independent-particle optics (10 atoms, 384 k-points, 192-point k-mesh for the optics, 148 bands, k·p interpolation between the k-points, spin-polarised): 64 s on 16 vCPUs (AMD EPYC)."]}}